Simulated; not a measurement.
{"material": "amorphous SiO₂/largely crystalline HfO₂ with an oxide layer of 75% Ag and 25% Sr", "family": "dipole layers between amorphous silica and largely crystalline hafnia", "design": {"dopant": "Ag", "codopant": "Sr", "share": 25}, "added_cations_1e14_per_cm2": {"Ag": 5.44, "Sr": 1.81}, "method": "Learned potentials made this structure. NEP89 quenched the two films, and PET-MAD relaxed them, and then, with every mass set to 25 u, melted the middle of the stack at 5000 K, held it at 3200 K for 4.5 ps, cooled it to 1400 K in 9 ps and then to 100 K, and relaxed it. r²SCAN at 500 eV (PAW, Γ point, dipole correction) then relaxed it for up to 12 steps, towards 0.12 eV/Å. Atoms tagged 0 stayed where the potentials put them, and those tagged 2 moved as one body. The undoped stacks' and crystalline oxides' values were calculated beforehand in the DFT code, with the same PAW files. A threshold shift is the vacuum step of a blank, which is the same stack with a layer of HfO₂, less this stack's.", "check_against_measurements": "This method missed its check: for six elements, differences between mean shifts were 0.32 V off, where 0.25 was allowed and predicting no change gives 0.44. That supports a large change's direction, and not its size. The other quantities are unchecked. No measured shift was compared for Ag. Measured with Sr alone, in other stacks: the most negative of five caps of unknown dose (Kirsch et al., Applied Physics Letters, 2008), whose shifts were 0.25 to 0.6 V in size (Sivasubramani et al., VLSI Symposium 2007).", "limits": "There is no silicon channel, gate metal or fixed charge, and the layer was put at the interface by hand. The potentials have no explicit long-range electrostatics. PET-MAD's energies favour large dipoles more than r²SCAN's do, so it probably exaggerates differences between layers. The slab's free faces can set its gap. The melt's height is fixed by an assumed volume for each oxide, which the added thickness mostly repeats.", "note": "This is one small glass. Its step scatters from glass to glass by 0.6 to 1.2 V, depending on the layer, so only the mean of many is a prediction. A state's shares are as the DFT code divides it among the atoms, and another division would give other shares.", "zero_of_the_shifts": "The blank only adds HfO₂ to HfO₂, which should shift nothing, yet its vacuum step lies 0.26 ± 0.05 V from that of the stack with no layer, for an unknown cause. So the zero of these shifts is unsure by about that much, and those from the blank were mostly more negative than the measured ones.", "threshold_shift_of_all_cells_V": {"mean": -1.051, "standard_error": 0.075, "cells": 123, "mean_from_the_stack_with_no_layer": -0.787}, "r2SCAN": {"vacuum_step_hafnia_less_silica_eV": 0.842, "slab_gap_eV": 1.453, "highest_filled_state_shares": {"O": 0.48, "Si": 0.0, "Hf": 0.04, "Ag": 0.47, "Sr": 0.0}, "lowest_empty_state_shares": {"O": 0.5, "Si": 0.18, "Hf": 0.02, "Ag": 0.29, "Sr": 0.01}, "threshold_shift_V": -2.766, "largest_force_left_eV_per_angstrom": 0.277, "dopants": {"Ag": {"effective_coordination_number": 2.52, "oxygen_bond_angstrom": 2.223, "share_of_its_oxygens_on_Si": 0.5, "share_of_its_oxygens_on_Hf": 0.58}, "Sr": {"effective_coordination_number": 5.09, "oxygen_bond_angstrom": 2.5, "share_of_its_oxygens_on_Si": 0.27, "share_of_its_oxygens_on_Hf": 0.82}}, "Si_O_Si_bridges": 43, "oxygens_on_one_Si": 9, "O_O_bonds": 0}, "structure_from_the_learned_potentials": {"cell_angstrom": [10.5, 10.5, 29.0], "elements": "O O O O O Si O Si O O O O Si O Si O Si O Si O O O O Si O Si Si Si O Si O O O Si O Si Si O Si Si O O Si O O Si O Si O O O O O O O Si Si O O O O Si O O O O O O Si O O Si O O O O Hf O Hf Hf Hf Hf O O O O O O O Hf O O O O O O Hf O Hf Hf O O O O O O Hf O O O O Hf O Hf O O O Hf O Hf O O O O Hf O O O O O Hf Hf Hf O O Hf Hf O O Hf O Hf Hf Hf O Ag Ag O Ag Sr O Ag Ag O Sr O Ag", "tags": "1110100010101001100111111110100100011111110100100011001110100000010000101121112222212122212111212212111121221121212122222211221222121111121121121111111111111", "positions_angstrom": [[4.686, 1.322, 10.918], [2.791, 7.632, 10.077], [7.247, 6.264, 14.887], [7.817, 4.798, 8.257], [0.325, 4.337, 12.336], [1.522, 1.25, 6.506], [5.402, 3.393, 8.0], [4.64, 0.647, 6.637], [9.747, 10.408, 11.761], [2.52, 8.545, 5.686], [4.349, 4.473, 10.026], [1.077, 5.396, 6.986], [4.29, 0.588, 9.643], [9.558, 6.74, 8.218], [8.636, 4.002, 7.1], [9.307, 1.043, 9.45], [3.921, 7.505, 11.255], [3.071, 0.876, 6.392], [10.462, 2.067, 8.859], [5.325, 8.146, 10.731], [3.253, 8.436, 12.433], [7.502, 6.869, 9.87], [5.358, 3.771, 12.414], [10.211, 5.818, 11.978], [1.078, 9.528, 13.237], [1.676, 8.025, 12.995], [6.991, 8.051, 10.884], [1.106, 8.886, 6.403], [9.159, 6.281, 13.119], [4.436, 5.568, 6.005], [0.708, 10.421, 5.943], [0.669, 2.861, 10.111], [4.964, 9.688, 6.003], [10.241, 6.297, 6.798], [1.336, 2.779, 5.9], [0.208, 0.399, 12.958], [6.953, 6.256, 16.529], [1.163, 1.663, 12.401], [4.148, 4.429, 11.655], [8.538, 0.398, 10.801], [3.986, 6.042, 11.934], [9.529, 5.463, 10.498], [2.011, 4.146, 6.533], [7.655, 9.501, 10.482], [1.316, 8.785, 8.03], [4.153, 4.334, 8.484], [2.724, 3.621, 11.794], [5.995, 3.208, 6.475], [0.04, 7.7, 6.02], [4.352, 5.691, 7.625], [0.822, 7.05, 11.954], [1.934, 7.241, 14.34], [7.597, 3.036, 6.37], [9.241, 5.176, 6.131], [2.956, 10.224, 9.614], [1.176, 3.124, 11.647], [8.019, 7.261, 13.823], [9.753, 3.099, 7.841], [7.137, 7.694, 12.472], [5.626, 4.54, 5.61], [3.855, 8.33, 7.925], [4.02, 8.399, 6.295], [4.667, 7.1, 5.559], [5.421, 1.825, 5.871], [1.115, 1.322, 8.051], [7.669, 1.506, 11.557], [2.792, 3.655, 7.886], [5.012, 0.698, 8.221], [2.661, 8.774, 8.947], [3.067, 4.83, 5.491], [5.347, 6.31, 16.716], [8.626, 5.834, 9.186], [8.363, 8.573, 14.662], [4.746, 2.186, 15.0], [2.238, 2.015, 23.508], [6.298, 2.96, 19.324], [7.575, 4.517, 19.225], [7.797, 1.157, 16.945], [7.488, 8.413, 23.081], [2.236, 5.826, 21.986], [0.488, 8.414, 23.084], [0.488, 3.162, 23.083], [7.488, 6.94, 21.693], [5.083, 8.2, 19.318], [0.487, 9.664, 21.499], [7.589, 7.566, 17.316], [0.488, 1.691, 21.693], [5.739, 7.268, 23.507], [0.488, 4.414, 21.501], [0.44, 3.208, 18.607], [9.236, 9.707, 23.454], [9.898, 9.85, 16.694], [2.352, 6.228, 19.907], [0.648, 3.063, 16.553], [9.237, 2.015, 23.507], [0.526, 1.144, 18.18], [3.988, 8.413, 23.084], [7.487, 1.69, 21.693], [0.384, 1.123, 16.144], [5.737, 5.826, 21.985], [2.21, 0.532, 15.649], [4.221, 4.472, 18.432], [5.654, 0.59, 19.913], [8.944, 2.991, 19.056], [2.237, 7.266, 23.509], [2.265, 0.094, 19.904], [5.736, 0.577, 21.983], [9.237, 7.266, 23.509], [5.904, 10.119, 15.518], [9.13, 0.518, 19.926], [3.985, 4.412, 21.502], [0.308, 9.989, 19.342], [7.487, 9.664, 21.497], [4.062, 6.46, 18.657], [3.986, 9.663, 21.5], [2.153, 3.008, 19.579], [2.235, 9.708, 23.457], [2.237, 0.578, 21.984], [0.488, 6.941, 21.694], [9.238, 0.578, 21.982], [5.737, 2.017, 23.508], [5.737, 4.458, 23.459], [2.809, 6.632, 17.17], [7.273, 9.711, 18.448], [7.487, 3.162, 23.084], [3.988, 1.69, 21.694], [9.38, 8.318, 19.588], [3.987, 6.939, 21.697], [7.485, 4.413, 21.5], [2.234, 4.457, 23.46], [7.525, 1.279, 18.936], [9.238, 5.827, 21.984], [7.876, 9.644, 16.465], [1.191, 8.366, 18.602], [4.158, 1.479, 18.036], [4.098, 9.968, 19.243], [4.18, 0.645, 16.237], [9.237, 4.456, 23.457], [6.172, 6.016, 19.714], [7.39, 7.965, 19.459], [5.738, 9.708, 23.456], [4.107, 2.895, 19.519], [0.409, 6.719, 19.391], [3.988, 3.162, 23.085], [9.009, 5.867, 19.913], [4.596, 3.977, 16.217], [3.932, 6.587, 15.047], [3.737, 9.494, 17.338], [1.895, 4.859, 16.459], [1.658, 8.552, 16.324], [7.525, 4.937, 17.254], [6.619, 2.965, 10.262], [3.753, 1.588, 13.102], [9.988, 0.977, 14.268], [6.845, 2.333, 13.797], [0.33, 5.194, 18.184], [4.836, 9.111, 13.99]]}, "structure_after_r2SCAN": {"cell_angstrom": [10.5, 10.5, 29.0], "elements": "O O O O O Si O Si O O O O Si O Si O Si O Si O O O O Si O Si Si Si O Si O O O Si O Si Si O Si Si O O Si O O Si O Si O O O O O O O Si Si O O O O Si O O O O O O Si O O Si O O O O Hf O Hf Hf Hf Hf O O O O O O O Hf O O O O O O Hf O Hf Hf O O O O O O Hf O O O O Hf O Hf O O O Hf O Hf O O O O Hf O O O O O Hf Hf Hf O O Hf Hf O O Hf O Hf Hf Hf O Ag Ag O Ag Sr O Ag Ag O Sr O Ag", "tags": "1110100010101001100111111110100100011111110100100011001110100000010000101121112222212122212111212212111121221121212122222211221222121111121121121111111111111", "positions_angstrom": [[4.79, 1.323, 10.866], [2.765, 7.581, 10.005], [7.2, 6.144, 14.644], [7.817, 4.798, 8.257], [0.315, 4.247, 12.307], [1.522, 1.25, 6.506], [5.402, 3.393, 8.0], [4.64, 0.647, 6.637], [9.834, 10.16, 11.555], [2.52, 8.545, 5.686], [4.251, 4.469, 10.024], [1.077, 5.396, 6.986], [4.324, 0.563, 9.641], [9.558, 6.74, 8.218], [8.636, 4.002, 7.1], [9.289, 1.042, 9.414], [3.883, 7.474, 11.19], [3.071, 0.876, 6.392], [10.462, 2.067, 8.859], [5.301, 8.089, 10.668], [3.204, 8.428, 12.323], [7.511, 6.854, 9.85], [5.267, 3.883, 12.443], [10.236, 5.711, 11.875], [1.026, 9.355, 13.185], [1.654, 7.89, 12.848], [6.966, 8.046, 10.814], [1.106, 8.886, 6.403], [9.143, 6.166, 12.949], [4.436, 5.568, 6.005], [0.708, 10.421, 5.943], [0.687, 2.824, 10.099], [4.964, 9.688, 6.003], [10.241, 6.297, 6.798], [1.336, 2.779, 5.9], [0.164, 0.206, 12.833], [6.963, 6.01, 16.276], [1.034, 1.547, 12.361], [4.036, 4.423, 11.641], [8.583, 0.301, 10.746], [3.859, 6.034, 11.896], [9.542, 5.341, 10.417], [2.011, 4.146, 6.533], [7.598, 9.491, 10.363], [1.316, 8.785, 8.03], [4.153, 4.334, 8.484], [2.692, 3.511, 11.799], [5.995, 3.208, 6.475], [0.04, 7.7, 6.02], [4.352, 5.691, 7.625], [0.798, 6.965, 11.759], [1.927, 6.975, 14.095], [7.597, 3.036, 6.37], [9.241, 5.176, 6.131], [2.986, 10.207, 9.637], [1.153, 3.009, 11.658], [8.042, 7.131, 13.666], [9.753, 3.099, 7.841], [7.139, 7.7, 12.389], [5.626, 4.54, 5.61], [3.855, 8.33, 7.925], [4.02, 8.399, 6.295], [4.667, 7.1, 5.559], [5.421, 1.825, 5.871], [1.115, 1.322, 8.051], [7.848, 1.324, 11.719], [2.792, 3.655, 7.886], [5.012, 0.698, 8.221], [2.661, 8.774, 8.947], [3.067, 4.83, 5.491], [5.369, 6.113, 16.484], [8.626, 5.834, 9.186], [8.537, 8.375, 14.516], [4.997, 1.96, 14.966], [2.252, 1.671, 23.159], [6.317, 2.65, 18.97], [7.569, 4.217, 18.884], [8.028, 0.885, 16.674], [7.501, 8.068, 22.732], [2.25, 5.482, 21.637], [0.501, 8.07, 22.735], [0.501, 2.818, 22.734], [7.502, 6.595, 21.344], [5.115, 7.897, 19.012], [0.5, 9.32, 21.15], [7.661, 7.263, 17.085], [0.502, 1.347, 21.344], [5.752, 6.924, 23.158], [0.502, 4.07, 21.152], [0.439, 2.976, 18.34], [9.249, 9.362, 23.105], [10.028, 9.527, 16.654], [2.354, 5.884, 19.571], [0.542, 2.805, 16.251], [9.25, 1.671, 23.158], [0.585, 0.936, 17.943], [4.002, 8.068, 22.735], [7.5, 1.346, 21.344], [0.4, 0.862, 15.967], [5.75, 5.482, 21.636], [2.223, 0.326, 15.422], [4.266, 4.186, 18.158], [5.675, 0.282, 19.583], [8.954, 2.712, 18.793], [2.251, 6.922, 23.16], [2.29, -0.224, 19.555], [5.75, 0.233, 21.634], [9.251, 6.922, 23.16], [6.133, 9.947, 15.304], [9.167, 0.213, 19.598], [3.999, 4.068, 21.153], [0.33, 9.681, 18.972], [7.5, 9.319, 21.148], [4.069, 6.162, 18.348], [3.999, 9.318, 21.151], [2.171, 2.752, 19.266], [2.248, 9.363, 23.108], [2.25, 0.233, 21.635], [0.501, 6.596, 21.345], [9.251, 0.234, 21.633], [5.751, 1.672, 23.159], [5.75, 4.114, 23.11], [2.844, 6.298, 16.832], [7.3, 9.434, 18.204], [7.501, 2.818, 22.735], [4.001, 1.346, 21.345], [9.415, 8.025, 19.266], [4.001, 6.595, 21.348], [7.499, 4.069, 21.151], [2.248, 4.113, 23.111], [7.562, 0.993, 18.692], [9.251, 5.483, 21.635], [8.006, 9.309, 16.318], [1.287, 8.05, 18.324], [4.139, 1.172, 17.767], [4.131, 9.657, 18.932], [4.173, 0.383, 15.993], [9.25, 4.112, 23.108], [6.178, 5.704, 19.393], [7.421, 7.658, 19.242], [5.751, 9.364, 23.107], [4.104, 2.624, 19.245], [0.429, 6.43, 19.07], [4.001, 2.818, 22.736], [8.988, 5.584, 19.564], [4.662, 3.858, 15.908], [4.007, 6.344, 14.727], [3.843, 9.179, 16.985], [1.871, 4.562, 16.034], [1.728, 8.268, 16.068], [7.514, 4.626, 16.888], [6.78, 3.1, 11.109], [4.482, 1.554, 12.984], [9.842, 0.691, 14.133], [7.382, 1.629, 14.412], [0.335, 4.928, 17.847], [4.983, 8.972, 13.799]]}, "run_times": ["melt and quench of 2 cells with the learned potential PET-MAD, 64 runs (157 atoms): 2,708 to 5,599 s each on 4 vCPUs (AMD EPYC, Intel Xeon).", "r²SCAN relaxation, 125 runs (157 atoms): 108 to 845 s each on 16 vCPUs (AMD EPYC, Intel Xeon).", "HSE06 single point, 4 runs (157 atoms): 424 to 968 s each on 16 vCPUs (AMD EPYC, Intel Xeon)."]}